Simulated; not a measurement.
{"formula": "Ag6In3Ga2", "space_group": "P-1", "property": "electric field gradients and quadrupole couplings", "method": {"name": "r²SCAN", "program": "dft", "known_error": "In our tests on 74 crystals, 83 quadrupole couplings of various elements lay typically 10% from the measured ones, and within 25% four times in five, though small ones can be far off."}, "notes": ["The gradients are for atoms at rest. Vzz is the tensor's principal value of largest size. A coupling is the size of eQVzz/h, for the isotope's tabulated quadrupole moment Q (Stone, IAEA, INDC(NDS)-0833, 2021). A site's number counts its element's sites in the structure's order.", "Spin–orbit coupling is left out, which can move the gradients at and beside In. In our tests it moved some heavy elements' by next to nothing, and Bi's in Bi₂Se₃ by over half."], "caution": "Some of these results are doubtful; see the notes after them.", "structure": {"cell": {"a": 5.197, "b": 6.762, "c": 7.182, "alpha": 70.08, "beta": 67.93, "gamma": 75.77}, "sites": [["Ag", "2i", 0.0864, 0.7884, 0.6409], ["Ag", "2i", 0.0961, 0.6103, 0.2887], ["Ag", "2i", 0.4193, 0.9416, 0.2203], ["In", "1a", 0, 0, 0], ["In", "2i", 0.3083, 0.4231, 0.9211], ["Ga", "2i", 0.3666, 0.2124, 0.4544]], "relaxed_in": "r²SCAN", "starting_structure": "a calculated one from the Alexandria database"}, "values": {"sites": {"Ag1": {"Vzz_1e21_V_per_m2": 3.61, "asymmetry": 0.88}, "Ag2": {"Vzz_1e21_V_per_m2": 3.27, "asymmetry": 0.65}, "Ag3": {"Vzz_1e21_V_per_m2": -4.88, "asymmetry": 0.16}, "In1": {"Vzz_1e21_V_per_m2": 13.7, "asymmetry": 0.22, "isotope": "115In", "quadrupole_coupling_size_MHz": 255, "highest_NQR_line_MHz": 42.4}, "In2": {"Vzz_1e21_V_per_m2": -6.93, "asymmetry": 0.24, "isotope": "115In", "quadrupole_coupling_size_MHz": 129, "highest_NQR_line_MHz": 21.4}, "Ga": {"Vzz_1e21_V_per_m2": -7.27, "asymmetry": 0.85, "Vzz_axis": "at 22° to its shortest bond (to Ag)", "isotope": "69Ga", "quadrupole_coupling_size_MHz": 30.0, "highest_NQR_line_MHz": 16.8}}}, "ground_state": {"method": "r²SCAN", "program": "dft", "energy_above_hull_meV_per_atom": 67, "magnetic_order": "none"}, "notes_on_the_results": {"notes": ["By Löwdin's projections, Ga's p orbital along the axis of Vzz holds 0.94 electrons, and the two across it 0.71 each on average. These counts move charge from anions to cations, so they compare only between sites with like neighbours, and to about 0.03 electron. In our tests such counts followed large changes of a gradient, but not always those of about 10%.", "At Ag1, Ag2, Ag3, In1 and In2, a coarser mesh of k-points may change the gradient by up to a quarter, or by 0.04 × 10²¹ V/m² where it is small.", "Where the asymmetry is near 1, Vzz's sign and axis say little."]}, "run_times": {"this_property": ["r²SCAN single point with electric field gradients, 2 runs (11 atoms): 49 s (490 k-points) and 69 s (864 k-points) on 16 vCPUs (Intel Xeon).", "r²SCAN single point (11 atoms, 420 k-points): 47 s on 16 vCPUs (Intel Xeon).", "Together these used 44 vCPU-minutes."]}}